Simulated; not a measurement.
{"formula": "BaP2", "space_group": "Pc", "property": "refractive index and optical absorption", "method": {"name": "r²SCAN+rVV10 by independent particles, moved to HSE06's gap, without excitons, local fields, phonons or spin–orbit coupling", "program": "dft", "known_error": "In our tests on 54 crystals with direct gaps over 1.2 eV, it missed the refractive index measured below the gap by 3% on average, while Abbe numbers were about a quarter too high, and absorption near the edge was often only half the measured."}, "notes": ["The onsets share the error of HSE06's gap. In our tests on 150 semiconductors to which it gave 1 to 4 eV, HSE06 missed the measured gap by 0.3 eV on average, and was up to about 1 eV too narrow in ionic ones."], "caution": "The crystal's structure or ground state is in some doubt; see the notes after the results.", "values": {"refractive_index_at_long_wavelengths": 3.06, "electronic_permittivity": 9.36, "refractive_index_at_589_nm": 3.64, "refractive_index_at_589_nm_by_polarisation": {"nearly perpendicular to the bc plane": 3.34, "along b": 3.76, "at 4° from c": 3.81}, "birefringence_at_long_wavelengths": 0.436, "birefringence_at_589_nm": 0.474, "abbe_number": null, "onset_of_direct_absorption_at_1_per_μm_eV": 1.5, "onset_above_band_gap_eV": 0.38, "onset_of_direct_absorption_at_10_per_μm_eV": 1.99, "direct_absorption_at_589_nm_per_μm": 16, "efficiency_of_an_ideal_solar_cell_0.5_μm_thick_by_direct_absorption_percent": 25.6}, "structure": {"cell": {"a": 6.425, "b": 12.165, "c": 7.712, "beta": 127.36}, "sites": [["Ba", "2a", 0, 0.0887, 0], ["Ba", "2a", 0.2734, 0.2521, 0.6042], ["Ba", "2a", 0.5463, 0.4106, 0.2132], ["P", "2a", 0.0966, 0.4581, 0.2756], ["P", "2a", 0.4494, 0.047, 0.9341], ["P", "2a", 0.5906, 0.1221, 0.4574], ["P", "2a", 0.7056, 0.1424, 0.236], ["P", "2a", 0.8416, 0.3578, -0.0189], ["P", "2a", 0.951, 0.3743, 0.7549]], "relaxed_in": "r²SCAN+rVV10", "starting_structure": "a guess, made by putting other elements into another crystal's structure, and relaxing or resizing it with learned potentials"}, "ground_state": {"method": "r²SCAN+rVV10", "program": "dft", "energy_above_hull_meV_per_atom": 0, "magnetic_order": "none"}, "notes_on_the_results": {"notes": ["Every transition is moved up by 0.40 eV, which makes the least direct gap 1.12 eV, as in HSE06. That is also its band gap.", "The transition across r²SCAN+rVV10's least direct gap, at Γ, is weak: its Kane energy 2|p|²/m is 0.23 eV, as a mean over polarisations. The first transition at that point whose mean Kane energy is 1 eV or more lies 1.43 eV higher.", "Direct absorption that is under 1 per μm, but can still matter in a thick piece, begins at the least direct gap of 1.12 eV.", "Some polarisation reaches 1 per μm at 1.17 eV, and at 1.67 eV all of them do, a spread of 0.50 eV. The first polarisation lies along b and the last at 21° from a, 90° apart.", "Up to 8 eV, the mean ε₂, smoothed, has a peak of 11 at 4.1 eV.", "Light of 589 nm lies above the direct gap, so the index there is the real part of a complex one, which we haven't tested and which can change fast with the wavelength. The mean index doesn't rise from 656 nm to 486, where it is 3.65 and 3.53, so it has no Abbe number.", "Sunlight (AM1.5G) offers 43.7 mA/cm² above the band gap of 1.12 eV, of which a film 500 nm thick on a mirror, with no reflection at its front, absorbs 33.8. With only the radiative loss of a perfect absorber with that gap, a film's efficiency would be 25.6%.", "The remaining notes are on the crystal's structure and ground state.", "The crystal's relaxation moved far from the starting structure.", "The crystal's structure is within 0.1 Å of space group P2_1/c.", "At its size, the gap in r²SCAN+rVV10 is typically 20 to 40% too narrow, by our tests, and can be under half the real one."]}, "run_times": {"this_property": ["HSE06 single point with band energies (18 atoms, 40 k-points, bands at 4 k-points): 43 s on 32 vCPUs (AMD EPYC).", "r²SCAN+rVV10 single point with independent-particle optics, 2 runs (18 atoms, 90 k-points): 43 s (1 k-point for the optics, 58 empty bands) and 7.0 min (116 empty bands) on 16 vCPUs (AMD EPYC).", "Together these used 2.4 vCPU-hours."]}}